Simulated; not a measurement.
{"formula": "EuPO4", "space_group": "P2_1/c", "property": "band gap", "method": {"name": "HSE06, without phonons or spin–orbit coupling", "program": "dft", "known_error": "We have no test on trivalent europium, whose empty 4f level may set the gap, and in our tests on three chalcogenides of divalent europium, whose gaps start from 4f levels, HSE06 was 1 to 1.5 eV narrower than the measured gap."}, "notes": ["HSE06 with spin–orbit coupling isn't set up here for magnets.", "Spin–orbit coupling, which is left out, splits a partly filled f shell, and may change this gap markedly.", "Coordinates of k are in the reciprocal axes of the conventional cell.", "The remaining notes are on the crystal's structure and ground state.", "r²SCAN puts Eu's filled 4f levels too high, which narrows the gap of a compound of divalent Eu or closes it, and its volume can be 5% too small. It also binds trivalent Eu too weakly, by about 0.6 eV for each Eu atom beyond its usual error, in our test against measurement.", "r²SCAN can choose the wrong magnetic order, or give one to a crystal that really has none."], "caution": "The crystal's structure or ground state is in some doubt; see the notes after the results.", "structure": {"cell": {"a": 6.365, "b": 6.909, "c": 8.056, "beta": 126.37}, "sites": [["Eu", "4e", 0.1841, 0.1581, 0.2788], ["P", "4e", 0.3099, 0.6626, 0.1969], ["O", "4e", 0.1196, 0.6641, 0.6168], ["O", "4e", 0.1882, 0.5052, 0.2502], ["O", "4e", 0.3395, 0.6031, 0.0278], ["O", "4e", 0.409, 0.2122, 0.1217]], "relaxed_in": "r²SCAN", "starting_structure": "a measured one from the Crystallography Open Database"}, "values": {"band_gap_eV": 2.89, "gap_type": "direct", "valence_top_at": "zone-boundary point k = (0.5, 0, 0)", "conduction_bottom_at": "zone-boundary point k = (0.5, 0, 0)", "least_direct_gap_eV": 2.89, "band_gap_with_spin_orbit_eV": null}, "ground_state": {"method": "r²SCAN", "program": "dft", "energy_above_hull_meV_per_atom": 0, "band_gap_eV": 0.36, "magnetic_order": "ferromagnetic"}, "notes_on_the_results": {"notes": ["Both edges belong to the majority spin.", "The remaining notes are on the crystal's structure and ground state.", "Its Eu has a moment of about 6 μB, which marks it as trivalent, or nearly so. The real trivalent ion has no moment in its ground state, since its orbital moment, which is left out here, cancels its spin. r²SCAN also puts its one empty majority-spin 4f level at or just above the Fermi level, which closes any real gap or makes it far too narrow."]}, "run_times": {"this_property": ["HSE06 single point with band energies (24 atoms, 24 k-points, bands at 5 k-points, spin-polarised): 1.8 min on 16 vCPUs (AMD EPYC)."]}}